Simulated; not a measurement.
{"formula": "NbPt", "space_group": "Pmma", "property": "vacancy", "of": {"defect": "Nb vacancy", "charge": 0}, "method": {"name": "r²SCAN supercell, relaxed in a fixed cell", "program": "dft", "known_error": "In 25 pure metals the vacancy's energy was 0.3 eV from the measured one on average and up to 1.1 eV off; no alloy or metallic compound was checked, and of magnetic compounds only two oxides, whose O vacancies were 0.3 and 0.9 eV too high."}, "notes": ["The values leave out spin–orbit coupling.", "The remaining notes are on the crystal's structure and ground state.", "A real form can lie above another if it is made at high pressure or temperature. DFT can also misrank two forms, as r²SCAN puts rutile above anatase, and hcp Co above bcc."], "caution": "The crystal's structure or ground state is in some doubt; see the notes after the results.", "structure": {"cell": {"a": 4.655, "b": 2.785, "c": 5.028}, "sites": [["Nb", "2e", 0.25, 0, 0.1795], ["Pt", "2f", 0.25, 0.5, 0.6728]], "relaxed_in": "r²SCAN", "starting_structure": "a calculated one from the Materials Project"}, "values": {"formation_energy_with_its_atom_put_in_its_element_eV": null, "element_as": null, "change_of_net_moment_muB": null}, "ground_state": {"method": "r²SCAN", "program": "dft", "energy_above_hull_meV_per_atom": 18, "magnetic_order": "antiferromagnetic"}, "notes_on_the_results": {"notes": ["Its energy isn't settled. It changes the moments of atoms over 5.0 Å away by up to 0.6 μB, so the supercell has left the crystal's magnetic state. In a supercell of 64 atoms that repeats every 10.8 Å, the calculation gave 2.32 eV for the vacancy, against bcc Nb (space group Im-3m). The cell's net moment changed by 0.48 μB. A lone vacancy's energy in this crystal may be very different, so nothing here counts as a value. A learned potential (PET-OMat) gave DFT its first guess.", "The remaining notes are on the crystal's structure and ground state.", "The crystal lies 18 meV per atom above another structure of this formula, one built by analogy with a form of VPt, in space group P4/mmm.", "DFT often gives a metal weak moments that the real one lacks, so this one's may not be real."]}, "run_times": {"this_property": ["The learned potential PET-OMat, relaxations of a supercell with a vacancy (63 atoms, 1 defect position): 24 s on 16 vCPUs (AMD EPYC).", "r²SCAN relaxation in a fixed cell, 2 runs (16 k-points, spin-polarised, 4 steps): 5.8 min (64 atoms) and 5.8 min (63 atoms) on 16 vCPUs (AMD EPYC).", "r²SCAN single point, 3 runs (spin-polarised): from 30 s (8 atoms, 1,512 k-points) to 20 min (63 atoms, 189 k-points) on 16 vCPUs (AMD EPYC), summing to 23 min.", "r²SCAN single point, 2 runs (8 atoms, 128 k-points, spin-polarised): 21 to 22 s each on 4 vCPUs (AMD EPYC).", "Together these used 9.4 vCPU-hours.", "Its runs, timed or not, include those on the perfect crystal, but not any shared ones behind its element's energy."]}}